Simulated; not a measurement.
{"property": "capture of carriers at a defect's level", "host": "α-Al₂O₃", "formula": "Al2O3", "space_group": "R-3c", "defect": "Rh on a site of Al", "symbol": "Rh_Al", "level": "(+2/+1)", "series": ["Capture at the levels of Rh_Al in α-Al₂O₃", "Capture at the (+2/+1) level of Rh_Al in α-Al₂O₃, alone and with a neighbouring defect", "Capture at the (+2/+1) level of defects on a site of Al in α-Al₂O₃", "Capture at the (+2/+1) level of Rh on a cation's site, in several hosts"], "method": "Every value is calculated by DFT, and not measured, in our plane-wave PAW DFT code. Each is under its method's name: the screened hybrid HSE06; DD-r²SCAN, which is r²SCAN with a share of 1/ε∞ = 0.322 of unscreened exact exchange; the middle-range hybrid HISS; or plain r²SCAN, whose gap is too narrow. The cell has 190 sites, on r²SCAN's lattice, with one mean-value k-point and smooth cutoffs centred on 510 eV (HSE06 and HISS) and 540 eV (DD-r²SCAN and r²SCAN). Each charge's start came from a search of many sites, shapes and spins in r²SCAN and HSE06. HSE06 relaxed those starts. To find two states that a downhill path joins, one charge's structure is then given the other charge and relaxed. Each method relaxed both states at those spins, and followed each along the line through the minima, with closed shells kept unpolarised. Lower electronic states were searched for at both minima's structures, and not at the other points. The points take a looser SCF tolerance than the default, which moved a test's energy by under 0.2 meV. Where the carrier leaves its orbital on the defect, the difference of the two curves is extended as a straight line. Levels have Kumagai and Oba's correction (Phys. Rev. B 89, 195205), and count from that method's own band edges. The ions beyond the cell are added, as a second vibration that a point charge displaces, to the relaxation energies, Huang–Rhys factors, light, barriers and cross-sections. Cross-sections follow Alkauskas, Yan and Van de Walle (Phys. Rev. B 90, 075202), on each method's anharmonic curves. All take HSE06's electron–phonon coupling with the bands within 26 meV of the edge, uncorrected for the cell's charge, and a point charge's Sommerfeld factor at HSE06's harmonic mean mass. That analysis is by our own code. There is no spin–orbit coupling, dispersion term, vibrational entropy or narrowing of the gap by vibrations.", "lab_check": {"result": "This kind missed most of the marks that were set before it was compared with measurements. Only its levels passed. The figures are HSE06's, mostly for Si, Ge and GaN, and no gate oxide or silicon nitride was checked.", "levels": "Passed in HSE06 and DD-r²SCAN, and missed in the other two. 55 of 57 were found, and missed by 0.13 eV on average (10% of the gap), and by up to 0.67. DD-r²SCAN's missed by 0.13, HISS's by 0.18 and r²SCAN's by 0.28. Differences within a host missed by 0.14 eV, which is 90% of their mean size, though those over 0.2 eV had the right sign in 93% of pairs. The only three in oxides (Ga₂O₃ and ZnO) were all about 0.4 eV too shallow (34 to 71% of their depth). HSE06's gaps of GaN and AlN are 8% too narrow, and the other hybrids' 5 to 16% too wide. Oxides' gaps may be further off.", "relaxation_energies": "Missed. 20 were too large by 0.17 eV on average (53% of the measured mean), as an offset and not a factor, and the other hybrids' were larger still. In GaN about 0.07 eV of that comes from how the measured ones are defined. Changes within a host were good to 28%, and those over 0.1 eV had the right sign in 96% of pairs. Ten phonon energies were 37% too low, largely as they leave out the ions beyond the cell.", "light": "Missed. All 16 energies were too low, by 0.45 eV on average (17%; DD-r²SCAN's missed by 12% and HISS's by 11%) and by up to 1.3 in ZnO, though changes over 0.2 eV within a host all had the right sign. Ten widths in GaN were within 11% on average, but their order was unreliable.", "cross_sections": "Missed badly. 30 of 44 got a value. The 16 that release under three times their relaxation energy were off by a median factor of 10, and by up to 10⁵. The other 14 were off by a median factor of about 6,000, and by up to 10¹⁰ or more, nearly all too low, as were all 7 at attractive centres.", "barriers": "Missed. The cross-sections' own had a value for only 11, which missed by 0.02 eV on average, or as much as their size. Of the 16 classical barriers on the curves, 8 were under 0.1 eV, and the rest were 0.12 to 2.3 eV. So a high barrier or a small cross-section here doesn't show that the real capture is slow."}, "known_error": "A random sample, of 69 levels of 25 defects, was repeated in HSE06 in a cell about twice as large, at one k-point. In gaps over 2 eV the levels moved by 0.3% of the gap on average, the relaxation energies by 1.5% of their mean and the barriers by 5% of theirs. In narrower gaps those were 1.3%, 7% and 27%, the last mostly in a few cases. Cross-sections typically moved under twofold, but at worst by over 10⁵ (in Ge). By the later, fuller set of those repeats, about one in nine distances between the minima, and one in seven Huang–Rhys factors, moved by 10% or more. Searching 26 crossings in all coordinates changed their barriers by about 20% of their mean, and lowered 5 by over 0.1 eV. In a small cell, VASP's HSE06 repeated 172 sums of the two relaxation energies to 0.3% of their mean in the wider gaps, and to 0.5% in the narrower. In one more it ended in another electronic state, and was 55% higher. A barrier that rests on an extended curve is rough. Searching 47 defects again, with three times the random moves, found a state that was over 0.1 eV lower at 5 of their 154 stable charges (3%), all in oxides.", "definitions": "Q is the mass-weighted distance along the straight line from the higher charge's minimum (x = 0) to the lower's (x = 1). A charge's relaxation energy is its energy at the other's structure above its own minimum. Its phonon energy is from the cell's curvature along Q about that minimum, and its Huang–Rhys factor counts the phonons in its relaxation. A barrier on the curves is the least classical energy at which the two states meet, with the carrier at its band's edge. Tunnelling or a crossing off the line can make a real activation energy far lower, and a repulsive centre's field adds to it. Marcus's is (released − λ)²/4λ, for the mean relaxation energy λ, where the two are within twofold. A capture is inverted if it releases more than the final charge's relaxation energy. Light's energies are vertical ones, between the level and that band's edge. They're given where they lie in the gap and both charges keep the carrier on the defect, and don't show that it glows. A width is at half height, for a Gaussian. It takes one vibration along the line for all those in the cell, and so is narrower than they would give wherever soft and stiff ones both take part. A cross-section is for direct capture by many phonons alone, into one final structure, and is the coefficient over √(3kT/m), with the density-of-states mass. It leaves out capture through excited or hydrogen-like states, other vibrations, Auger capture and light, so a real one can be far larger. The carrier is taken to be in its band, though many oxides trap holes by themselves. A host's atom between the sites, with an empty site beside it, has sometimes just swung aside by about 1 Å, with its bonds whole. A small v is a vacancy.", "band_gap_eV": {"HSE06": 8.11, "DD-r²SCAN": 10.15, "HISS": 9.45, "r²SCAN": 7.15}, "level_above_valence_band_eV": {"HSE06": 0.36, "DD-r²SCAN": 1.08, "HISS": 0.54, "r²SCAN": 0.01}, "distance_between_the_minima_u½Å": {"HSE06": 1.0, "DD-r²SCAN": 1.1, "HISS": 1.09, "r²SCAN": 0.84}, "longest_move_of_an_atom_Å": {"HSE06": 0.11, "DD-r²SCAN": 0.13, "HISS": 0.13, "r²SCAN": 0.09}, "part_of_each_relaxation_energy_from_ions_beyond_the_cell_eV": 0.39, "states": [{"charge": 2, "net_spin_μB": 2, "structure_in_HSE06": "One Rh lies on a 6-fold site of Al, with 6 O at 1.84 to 1.97 Å.", "relaxation_is_a_rough_one_from_an_extended_curve_in": "r²SCAN", "relaxation_energy_eV": {"HSE06": 0.88, "DD-r²SCAN": 0.99, "HISS": 1.0, "r²SCAN": 0.71}, "phonon_energy_meV": {"HSE06": 66, "DD-r²SCAN": 67, "HISS": 68, "r²SCAN": 64}, "Huang_Rhys_factor": {"HSE06": 11.0, "DD-r²SCAN": 13.0, "HISS": 13.0, "r²SCAN": 8.5}}, {"charge": 1, "net_spin_μB": 1, "structure_in_HSE06": "One Rh lies on a 6-fold site of Al, with 6 O at 1.95 to 1.98 Å.", "relaxation_energy_eV": {"HSE06": 0.95, "DD-r²SCAN": 1.07, "HISS": 1.07, "r²SCAN": 0.8}, "phonon_energy_meV": {"HSE06": 68, "DD-r²SCAN": 67, "HISS": 68, "r²SCAN": 70}, "Huang_Rhys_factor": {"HSE06": 12.0, "DD-r²SCAN": 14.0, "HISS": 14.0, "r²SCAN": 9.5}}], "electron_capture": {"reaction": "Rh_Al(+2) + e⁻ → Rh_Al(+1)", "centre": "attractive", "energy_released_eV": {"HSE06": 7.76, "DD-r²SCAN": 9.07, "HISS": 8.9, "r²SCAN": 7.14}, "barrier_on_the_curves_eV": {"HSE06": "over 2.5", "DD-r²SCAN": "over 2.5", "HISS": "over 2.5", "r²SCAN": "over 2.5"}, "Marcus's_barrier_eV": {"HSE06": "over 2.5", "DD-r²SCAN": "over 2.5", "HISS": "over 2.5", "r²SCAN": "over 2.5"}, "emitted_light_eV": {"HSE06": 6.81, "DD-r²SCAN": 8.0, "HISS": 7.83, "r²SCAN": 6.33}, "its_width_at_0_K_eV": {"HSE06": 0.68, "DD-r²SCAN": 0.71, "HISS": 0.72, "r²SCAN": 0.64}, "absorbed_light_that_frees_the_carrier_eV": {"DD-r²SCAN": 10.06}, "doubts_on_the_cross_section": "In HSE06 the capture releases over three times its relaxation energy, where one vibration gives far too little, and other routes usually take over. The coupling along the line is very weak, as it is where symmetry forbids it, so other vibrations, or a band just past the edge, may carry the capture. An attractive centre often captures much faster through its hydrogen-like states.", "direct_multiphonon_cross_section_at_300_K_cm²": {"HSE06": "under 1e-24", "DD-r²SCAN": "under 1e-24", "HISS": "under 1e-24", "r²SCAN": "under 1e-24"}, "in_HSE06": {"coupling_eV_per_u½Å": 0.0017, "coupling_taken_at": "Rh_Al(+1)", "Sommerfeld_factor_at_300_K": 20.0}}, "hole_capture": {"reaction": "Rh_Al(+1) + h⁺ → Rh_Al(+2)", "centre": "repulsive", "energy_released_eV": {"HSE06": 0.36, "DD-r²SCAN": 1.08, "HISS": 0.54, "r²SCAN": 0.01}, "barrier_rests_on_an_extended_curve_in": "DD-r²SCAN", "barrier_on_the_curves_eV": {"HSE06": 0.08, "DD-r²SCAN": 0.0, "HISS": 0.06}, "Marcus's_barrier_eV": {"HSE06": 0.08, "DD-r²SCAN": 0.0, "HISS": 0.06, "r²SCAN": 0.18}, "emitted_light_eV": {"DD-r²SCAN": 0.09}, "absorbed_light_that_frees_the_carrier_eV": {"HSE06": 1.31, "DD-r²SCAN": 2.15, "HISS": 1.62, "r²SCAN": 0.82}, "doubts_on_the_cross_section": "With the coupling at Rh_Al(+1) instead, HSE06 gives 1.2e-21 cm².", "direct_multiphonon_cross_section_at_300_K_cm²": {"HSE06": 2.5e-20, "DD-r²SCAN": 3.1e-19, "HISS": 6.2e-20, "r²SCAN": 5e-22}, "its_range_among_the_hybrids_in_decades": 1.1, "in_HSE06": {"coupling_eV_per_u½Å": 0.0085, "coupling_taken_at": "Rh_Al(+2)", "Sommerfeld_factor_at_300_K": 0.0013, "coefficient_at_300_K_cm³_per_s": 2e-13, "cross_section_cm²": {"150 K": 3e-21, "450 K": 7.3e-20}, "its_activation_energy_near_300_K_eV": 0.07}}, "agreement_between_methods": {"the_level_lies": {"in the gap's lower half": "HSE06, DD-r²SCAN, HISS and r²SCAN"}, "the_lower_barrier_on_the_curves_is": {"the hole's": "HSE06, DD-r²SCAN, HISS and r²SCAN"}, "the_electron's_capture_is": {"inverted": "HSE06, DD-r²SCAN, HISS and r²SCAN"}, "the_hole's_capture_is": {"not inverted": "HSE06, HISS and r²SCAN", "inverted": "DD-r²SCAN"}, "range_of_λ_among_the_hybrids_as_percent_of_its_mean": 12}, "atoms_in_HSE06": {"orbital_that_takes_the_carrier": "By Löwdin's projections at x = 0.5 and one k-point, which can make like atoms differ, it has 54% on Rh1 (mostly d), 10% on O1 (mostly p) and 9% on O2 (mostly p), and 1% on the half of the atoms that is furthest from the defect.", "bonds_and_near_distances_that_change_most_Å_from_+2_to_+1": ["Al4–O1 2.104 → 1.976", "O1–O2 2.84 → 2.96", "Al1–O1 2.112 → 2.005", "O1–Rh1 1.843 → 1.947", "Al3–O2 2.065 → 1.975", "Al2–O1 1.933 → 1.860", "O2–Rh1 1.902 → 1.947"], "columns": "atom | place at x = 0, in Å from the defect's middle | move to x = 1, in Å | moments at x = 0 and 1, in μB | Bader charges likewise", "nearest_atoms": ["Rh1 | 0.00 0.00 0.00 | 0.01 -0.01 0.01 | 1.11 0.71 | 1.92 1.73", "O1 | -1.59 -0.07 0.92 | -0.10 -0.04 0.02 | 0.29 0.05 | -1.22 -1.44", "O2 | 0.79 1.48 0.90 | -0.01 0.04 0.04 | 0.16 0.05 | -1.31 -1.44", "O3 | 0.93 -1.42 0.94 | 0.01 -0.03 0.00 | 0.07 0.05 | -1.40 -1.44", "O4 | 1.47 -0.05 -1.26 | 0.03 0.01 -0.02 | 0.07 0.02 | -1.41 -1.47", "O5 | -0.70 1.30 -1.27 | -0.02 -0.01 -0.01 | 0.05 0.02 | -1.41 -1.47", "O6 | -0.76 -1.29 -1.28 | 0.00 0.00 0.00 | 0.01 0.02 | -1.45 -1.47", "Al1 | -2.45 -1.45 -0.43 | 0.02 0.04 0.03 | 0.01 0.00 | 2.59 2.59", "Al2 | -2.40 1.44 1.82 | 0.01 -0.04 -0.04 | 0.01 0.00 | 2.59 2.59", "Al3 | 0.00 2.79 2.29 | 0.00 -0.03 -0.02 | 0.01 0.00 | 2.59 2.59", "Al4 | -2.41 -1.43 2.30 | 0.02 0.04 -0.03 | 0.01 0.00 | 2.59 2.59"]}, "curves_in_HSE06": {"columns": "x | Q in u½Å | the cell's energy in eV above its own minimum, of Rh_Al(+2) | of Rh_Al(+1). Brackets mark a point that the curve leaves out, as one charge's electrons are changing their state there or before it, and a dash one that wasn't obtained.", "points": ["-2.11 | -2.10 | 2.616 | 5.833", "-1.57 | -1.57 | 1.413 | 3.909", "-1.05 | -1.05 | 0.611 | 2.429", "-0.52 | -0.52 | 0.148 | 1.315", "0.00 | 0.00 | 0.000 | 0.555", "0.25 | 0.25 | 0.032 | 0.309", "0.50 | 0.50 | 0.126 | 0.137", "0.75 | 0.75 | 0.278 | 0.034", "1.00 | 1.00 | 0.485 | 0.000", "1.51 | 1.50 | (0.931) | 0.142", "2.04 | 2.03 | – | 0.614", "2.54 | 2.54 | – | 1.412", "3.07 | 3.06 | – | 2.607"]}, "host_crystal": {"primitive_cell_Å": ["-4.7596 0.0000 0.0000", "2.3798 -4.1219 0.0000", "-2.3798 1.3740 4.3321"], "supercell_matrix": [[-2, -3, -1], [0, 2, -1], [3, 0, -1]], "nearest_image_Å": 12.7, "means_over_directions_in_r²SCAN": {"optical_permittivity": 3.1, "static_permittivity": 10.1, "mean_longitudinal_optical_phonon_meV": 108}, "masses_of_one_band_and_valley_in_HSE06": {"electron": {"density_of_states": 0.38, "harmonic_mean": 0.38}, "hole": {"density_of_states": 2.1, "harmonic_mean": 0.9}}}, "run_times": ["HSE06 relaxation and search for lower electronic states in our DFT code, 3 runs (190 atoms): 35 to 53 s each on one H100.", "HSE06 in our DFT code: both charges' relaxations, the points of both curves, and the searches for lower electronic states (190 atoms): 307 s on one H100.", "HSE06 relaxation of the perfect supercell, and band edges in the primitive cell, in our DFT code (190 atoms): 22 s on one H200.", "HSE06 electron–phonon couplings with the band edges in our DFT code (190 atoms): 156 s on one H100.", "DD-r²SCAN in our DFT code: both charges' relaxations, the points of both curves, and the searches for lower electronic states (190 atoms): 394 s on one H100.", "DD-r²SCAN relaxation of the perfect supercell, and band edges in the primitive cell, in our DFT code (190 atoms): 14 s on one H200.", "HISS in our DFT code: both charges' relaxations, the points of both curves, and the searches for lower electronic states (190 atoms): 323 s on one H100.", "HISS relaxation of the perfect supercell, and band edges in the primitive cell, in our DFT code (190 atoms): 28 s on one H200.", "r²SCAN in our DFT code: both charges' relaxations, the points of both curves, and the searches for lower electronic states (190 atoms): 952 s on 32 vCPUs (AMD EPYC).", "r²SCAN relaxation of the perfect supercell, and band edges in the primitive cell, in our DFT code (190 atoms): 12 s on 32 vCPUs (AMD EPYC)."]}